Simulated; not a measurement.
{"formula": "CdTcCl6", "space_group": "P-31m", "property": "refractive index and optical absorption", "method": {"name": "r²SCAN+rVV10 by independent particles, moved to HSE06's gap, without excitons, local fields, phonons or spin–orbit coupling", "program": "dft", "known_error": "We have no test on magnets, and in our tests on 54 other crystals with direct gaps over 1.2 eV, it missed the refractive index measured below the gap by 3% on average."}, "notes": ["In a magnet one shift for all transitions is crude, and those within an ion's own shell, which colour many such crystals, are missing. Local fields would lower the index and the absorption most for light polarised perpendicular to its chains.", "The onsets share the error of HSE06's gap. In our one test on a magnet of a 4d or 5d metal HSE06's gap was about 2 eV wider than the measured one, and in 44 magnetic insulators of 3d metals it missed by 0.7 eV on average.", "The remaining notes are on the crystal's structure and ground state.", "Without a U, the gap in r²SCAN+rVV10 of a compound with moments on an open d shell can be several times too narrow.", "r²SCAN+rVV10 can choose the wrong magnetic order, or give one to a crystal that really has none."], "caution": "Some of these results are doubtful; see the notes after them.", "values": {"refractive_index_at_long_wavelengths": 1.98, "electronic_permittivity": 3.91, "refractive_index_at_589_nm": 2.06, "refractive_index_at_589_nm_by_polarisation": {"across c": 2.02, "along c": 2.14}, "birefringence_at_long_wavelengths": 0.107, "birefringence_at_589_nm": 0.122, "abbe_number": 14, "onset_of_direct_absorption_at_1_per_μm_eV": 3.09, "onset_above_band_gap_eV": 0.1, "onset_of_direct_absorption_at_10_per_μm_eV": 3.39, "direct_absorption_at_589_nm_per_μm": 0, "efficiency_of_an_ideal_solar_cell_0.5_μm_thick_by_direct_absorption_percent": 3.6}, "structure": {"cell": {"a": 6.15, "c": 6.42}, "sites": [["Cd", "1a", 0, 0, 0], ["Tc", "1b", 0, 0, 0.5], ["Cl", "6k", 0.311, 0, 0.2814]], "relaxed_in": "r²SCAN+rVV10", "starting_structure": "a calculated one from the Alexandria database"}, "ground_state": {"method": "r²SCAN+rVV10", "program": "dft", "energy_above_hull_meV_per_atom": 43, "magnetic_order": "antiferromagnetic"}, "notes_on_the_results": {"notes": ["Every transition is moved up by 1.15 eV, which makes the least direct gap 2.99 eV, as in HSE06. That is also its band gap.", "The transition across r²SCAN+rVV10's least direct gap is forbidden or nearly so: its Kane energy 2|p|²/m is under 0.01 eV. The first transition at that point whose mean Kane energy is 1 eV or more lies 2.41 eV higher.", "Some polarisation reaches 1 per μm at 3.07 eV, and at 3.21 eV all of them do, a spread of 0.14 eV. By axis, it is first reached at 3.07 eV across c and 3.19 eV along c.", "Up to 10 eV, the mean ε₂, smoothed by 0.1 eV, has peaks of 3.7 at 4.3 eV, 5.5 at 7.0 eV and 4.5 at 7.6 eV.", "Sunlight (AM1.5G) offers 1.9 mA/cm² above the band gap of 2.99 eV, of which a film 500 nm thick on a mirror, with no reflection at its front, absorbs 1.4. With only the radiative loss of a perfect absorber with that gap, a film's efficiency would be 3.6%.", "The order of its spins splits polarisations that the given structure makes alike, so the spread of the onsets is unsure, and the birefringence may owe something to that order.", "The remaining notes are on the crystal's structure and ground state.", "The crystal's relaxation began in space group C2/m with 8 atoms in the primitive cell, and ended within 0.03 Å of the higher symmetry of space group P-31m."]}, "run_times": {"this_property": ["HSE06 single point with band energies (16 atoms, 24 k-points, bands at 5 k-points, spin-polarised): 1.7 min on 16 vCPUs (Intel Xeon).", "r²SCAN+rVV10 single point with independent-particle optics (16 atoms, 96 k-points, 48-point k-mesh for the optics, 163 bands, k·p interpolation between the k-points, spin-polarised): 76 s on 16 vCPUs (Intel Xeon).", "r²SCAN+rVV10 single point with independent-particle optics (16 atoms, 96 k-points, 1 k-point for the optics, 39 empty bands, spin-polarised): 64 s on 16 vCPUs (Intel Xeon).", "Together these used 64 vCPU-minutes."]}}